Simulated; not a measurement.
{"formula": "Ca2Ta2O7", "space_group": "C2/m", "property": "phonon spectrum", "method": {"name": "harmonic phonons by finite displacements in r²SCAN", "program": "The DFT code for the forces and phonopy 4.13 for the interpolation, with our own scripts for the force constants and sums", "known_error": "In our tests of r²SCAN on insulators without moments, the highest optical frequency at Γ, without any longitudinal shift, was typically 1.3% from the measured one (91 crystals) and the entropy at 298 K 1.2% (62), with nine in ten within about 6 and 4%, but one soft polar mode was 30% too low."}, "notes": ["The force constants are from frozen waves at 6 distinct wavevectors, on a superlattice that is at least 11 Å across.", "The LO–TO splitting is from Born charges and ε∞ found by perturbation theory with r²SCAN.", "The optical frequencies at Γ are without the shift of the longitudinal modes.", "The sums over the modes are given whether or not the crystal survives to each temperature, and leave out anharmonicity and thermal expansion.", "An instability between the calculated wavevectors could be missed, as could a weak one to a uniform strain.", "The Debye temperature is that of a Debye spectrum with the same mean frequency, and can lie far from the usual one, which rests on the sound waves.", "Wavevectors q are in the reciprocal axes of the conventional cell. After ≡ comes the shortest equivalent one.", "The values leave out spin–orbit coupling.", "The remaining notes are on the crystal's structure and ground state.", "In a wide-gap oxide of Ti, V, Nb, Ta, Mo or W, the gap in r²SCAN is typically 0 to 15% below the measured edge of absorption, by our tests."], "caution": "Some of these results are doubtful; see the notes after them.", "structure": {"cell": {"a": 6.709, "b": 9.698, "c": 5.514, "beta": 100.68}, "sites": [["Ca", "4g", 0, 0.3122, 0], ["Ta", "4i", 0.255, 0, 0.3906], ["O", "2c", 0, 0, 0.5], ["O", "4i", 0.4345, 0, 0.707], ["O", "8j", 0.2265, 0.1588, 0.2055]], "relaxed_in": "r²SCAN", "starting_structure": "a calculated one from the Alexandria database"}, "values": {"has_imaginary_modes": false, "highest_frequency_cm-1": 951, "optical_frequencies_at_gamma_cm-1": [70, 144, 149, 158, 171, 176, 186, 200, 204, 252, 261, 261, 269, 281, 297, 302, 314, 336, 347, 386, 398, 461, 462, 615, 673, 711, 726, 763, 864, 906], "highest_longitudinal_frequency_at_gamma_cm-1": 950, "frequencies_at_zone_boundary_cm-1": {"q = (1/2, 1/2, 0)": [43, 67, 88, 90, 128, 140, 141, 155, 164, 218, 227, 232, 237, 250, 257, 274, 281, 294, 304, 313, 358, 378, 397, 410, 456, 462, 658, 676, 716, 769, 808, 856, 944], "q = (1, 0, 1/2) ≡ (0, 1, 1/2)": [44, 73, 77, 90, 97, 120, 141, 174, 182, 200, 219, 228, 241, 248, 255, 266, 281, 309, 310, 343, 344, 365, 399, 409, 426, 471, 652, 656, 720, 730, 825, 868, 909], "q = (1, 0, 0) ≡ (0, 1, 0)": [58, 85, 86, 96, 137, 148, 161, 177, 194, 197, 205, 220, 226, 250, 251, 256, 270, 294, 314, 323, 361, 373, 389, 403, 431, 467, 617, 690, 722, 737, 846, 872, 910], "q = (0, 0, 1/2)": [58, 64, 66, 114, 124, 129, 141, 168, 202, 209, 216, 223, 224, 251, 251, 263, 285, 290, 298, 327, 345, 372, 404, 420, 426, 464, 654, 654, 734, 755, 832, 858, 911], "q = (1/2, 1/2, 1/2)": [62, 69, 73, 102, 114, 144, 155, 162, 192, 192, 211, 220, 225, 264, 264, 275, 278, 300, 315, 326, 359, 367, 394, 428, 428, 459, 648, 681, 726, 774, 786, 858, 932]}, "dispersion_cm-1": {"(ζ, 0, 0)": {"ζ = 0": [0, 0, 0, 70, 144, 155, 158, 171, 176, 200, 202, 204, 254, 261, 261, 270, 281, 297, 302, 336, 347, 374, 386, 459, 461, 462, 673, 683, 726, 763, 767, 864, 948], "ζ = 1/2*": [66, 71, 74, 98, 120, 131, 133, 157, 171, 199, 231, 233, 244, 251, 272, 276, 281, 293, 293, 316, 351, 381, 402, 427, 447, 461, 656, 681, 724, 760, 802, 859, 946], "ζ = 1": [58, 85, 86, 96, 137, 148, 161, 177, 194, 197, 205, 220, 226, 250, 251, 256, 270, 294, 314, 323, 361, 373, 389, 403, 431, 467, 617, 690, 722, 737, 846, 872, 910]}, "(0, ζ, 0)": {"ζ = 0": [0, 0, 0, 70, 144, 149, 158, 176, 183, 186, 200, 204, 252, 261, 269, 281, 281, 297, 302, 314, 347, 354, 386, 398, 462, 465, 615, 673, 711, 763, 864, 866, 906], "ζ = 1/2*": [33, 47, 64, 88, 143, 151, 172, 174, 188, 191, 198, 205, 237, 256, 261, 269, 278, 293, 310, 319, 356, 358, 387, 401, 449, 466, 616, 682, 713, 754, 853, 871, 908], "ζ = 1": [58, 85, 86, 96, 137, 148, 161, 177, 194, 197, 205, 220, 226, 250, 251, 256, 270, 294, 314, 323, 361, 373, 389, 403, 431, 467, 617, 690, 722, 737, 846, 872, 910]}, "(0, 0, ζ)": {"ζ = 0": [0, 0, 0, 70, 144, 153, 158, 171, 176, 189, 200, 204, 253, 261, 261, 281, 297, 302, 311, 326, 336, 347, 386, 399, 461, 462, 643, 673, 726, 763, 831, 864, 906], "ζ = 1/4*": [39, 44, 66, 71, 143, 144, 146, 163, 190, 196, 207, 215, 244, 251, 261, 273, 291, 296, 302, 324, 341, 363, 396, 402, 450, 463, 646, 666, 729, 759, 832, 861, 909], "ζ = 1/2": [58, 64, 66, 114, 124, 129, 141, 168, 202, 209, 216, 223, 224, 251, 251, 263, 285, 290, 298, 327, 345, 372, 404, 420, 426, 464, 654, 654, 734, 755, 832, 858, 911]}}, "density_of_states": {"bin_width_cm-1": 50, "percent_of_modes": [2, 10, 8, 10, 10, 15, 7, 7, 6, 4, 0, 0, 2, 4, 4, 3, 2, 3, 3, 0]}, "mean_frequency_cm-1": 356, "mean_frequency_by_element_cm-1": {"Ca": 235, "Ta": 188, "O": 439}, "debye_temperature_of_the_mean_frequency_K": 683, "widest_gap_cm-1": 144, "branch_groups": [{"branches": 26, "range_cm-1": [0, 471], "kinetic_energy_percent": {"O": 56, "Ca": 23, "Ta": 21}}, {"branches": 6, "range_cm-1": [615, 872], "kinetic_energy_percent": {"O": 92}}, {"branches": 1, "range_cm-1": [906, 951], "kinetic_energy_percent": {"O": 98}}], "zero_point_energy_meV_per_atom": 66.2, "vibrational_free_energy_meV_per_atom": {"50 K": 66, "100 K": 64, "200 K": 53, "298 K": 35, "600 K": -57, "1000 K": -235}, "vibrational_entropy_J_per_K_mol_atoms": {"50 K": 1.9, "100 K": 6.0, "200 K": 14.4, "298 K": 21.4, "600 K": 36.3, "1000 K": 48.4}, "isochoric_heat_capacity_J_per_K_mol_atoms": {"50 K": 3.5, "100 K": 8.8, "200 K": 15.6, "298 K": 19.1, "600 K": 23.0, "1000 K": 24.2}, "isochoric_specific_heat_at_298_K_J_per_g_K": 0.379, "mean_on_site_force_constant_N_per_m": {"Ca": 146, "Ta": 723, "O": 240}, "rms_displacement_along_one_axis_at_298_K_Å": null, "rms_displacement_along_one_axis_at_0_K_Å": null, "rms_displacement_by_axis_at_298_K_Å": null}, "ground_state": {"method": "r²SCAN", "program": "dft", "energy_above_hull_meV_per_atom": 58, "magnetic_order": "none"}, "notes_on_the_results": {"notes": ["No mode is imaginary at the wavevectors that were calculated. Between them the interpolation dips to 14i cm⁻¹ in a few modes, which is probably its own error. Calculated directly at q = (0, 1/4, 1/8), where it gave 13i, the lowest mode is 22 cm⁻¹.", "The zone's boundary is listed only where a wave doubles the cell. The softest mode there has 66% of its kinetic energy on Ta, 17% on O and 17% on Ca.", "The displacements are unsettled and may be far off, and the sums at 50 to 200 K are less sure than the rest, since they rest on the longest waves, which the interpolation makes too soft.", "The dispersion's lines are in the reciprocal axes of the conventional cell, and run from Γ up to the wave that doubles the primitive cell. A point with * is interpolated, which is least sure for the lowest branches, and can make a real mode imaginary. At ζ = 0 the longitudinal modes have their shift for that direction. Here the interpolation may well make the lowest modes too soft.", "The remaining notes are on the crystal's structure and ground state.", "The crystal lies 58 meV per atom above another structure of this formula, one built by analogy with a form of Ca₂Nb₂O₇, in space group P2_1.", "Another structure of this formula, a measured one (COD 1001177) in space group Fd-3m, lies 42 meV per atom below the crystal."]}, "run_times": {"this_property": ["r²SCAN single point, 91 runs: from 11 s (11 atoms, 4×4×4 k-mesh) to 33 s (22 atoms, 32 k-points) on 4 vCPUs (AMD EPYC), summing to 36 min.", "r²SCAN single point, 18 runs (88 atoms, 12 k-points): 30 to 56 s each on 16 vCPUs (AMD EPYC), summing to 14 min.", "r²SCAN DFPT permittivity and Born charges with their ground state (11 atoms, 60 k-points, further k-points of its own for the field's response): 9 s on 16 vCPUs (AMD EPYC).", "phonopy, phonon spectrum and thermal properties from given force constants (11 atoms): 3 s on 4 vCPUs (AMD EPYC).", "phonopy, phonon density of states from given force constants (11 atoms): 2 s on 4 vCPUs (AMD EPYC).", "phonopy, phonon dispersion from given force constants (11 atoms): 1 s on 4 vCPUs (Intel Xeon).", "Together these used 6.2 vCPU-hours."]}}